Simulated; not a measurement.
{"formula": "MnBPO", "space_group": "Pmc2_1", "property": "orbital make-up of the electronic states", "method": {"name": "r²SCAN, with Löwdin's projections of the states", "program": "our DFT code", "known_error": "In our tests on 61 crystals, our DFT code and VASP agreed within 0.05 eV on a centre and 1 point on a share nine times in ten, but another choice of orbitals often changes a share by 10 to 60% of itself, and typically moves a centre by 0.1 eV, or by 0.3 for an early metal's d and 0.7 for a metal's p."}, "notes": ["Our DFT code projects the states on free atoms' orbitals, made orthogonal by Löwdin's method, and our own script averages over energy, so counts and shares are approximate.", "A shell's centre is the mean energy of the middle 80% of its filled states, over all its element's atoms, and its marks are the means around their 10% and 90% points. Its count includes its share of the bonds, so a formally empty shell has one too.", "Energies are from the Fermi level, and states are counted down to −12 eV. A shell may have gaps between its marks, so its centre is a mean and needn't be a level. Weight in a distant band can pull a mark far out, and the centre too.", "Densities of states are of both spins, and are converged to about 5%, except beside narrow peaks and in dips. Those at the Fermi level are averaged over about 0.1 eV, so beside a steep edge they take in its tail.", "The rest of the states lies in shells that aren't named, such as most elements' outer s, or in no orbital, as between the atoms. Most metals' empty p shells aren't projected on, so their neighbours' counts and shares take in part of that weight.", "The remaining notes are on the crystal's structure and ground state.", "r²SCAN can give a metal moments that are too large, or that the real one lacks, and can choose the wrong order."], "caution": "Some of these results are doubtful; see the notes after them.", "structure": {"cell": {"a": 3.309, "b": 6.489, "c": 4.649}, "sites": [["Mn", "2a", 0, 0.1471, 0], ["B", "2b", 0.5, 0.3999, 0.4023], ["P", "2a", 0, 0.2335, 0.5047], ["O", "2b", 0.5, 0.4098, 0.0722]], "relaxed_in": "r²SCAN", "starting_structure": "a calculated one from the Open Quantum Materials Database"}, "values": {"filled_shells": {"Mn 3d": {"electrons_per_atom": 5.4, "centre_eV": -3.96, "lower_mark_eV": -5.5, "upper_mark_eV": -2.1}, "B 2p": {"electrons_per_atom": 1.5, "centre_eV": -6.76, "lower_mark_eV": -10.4, "upper_mark_eV": -2.4}, "P 3p": {"electrons_per_atom": 3.9, "centre_eV": -4.0, "lower_mark_eV": -7.3, "upper_mark_eV": -1.3}, "O 2p": {"electrons_per_atom": 4.7, "centre_eV": -6.83, "lower_mark_eV": -10.0, "upper_mark_eV": -3.1}}, "states_at_the_fermi_level_per_eV_per_atom": 0.065, "mean_states_per_eV_per_atom_in_ranges_from_the_fermi_level": {"−1.5 to 0 eV": 0.19, "−0.3 to 0 eV": 0.053, "0 to 0.3 eV": 0.14, "0 to 1.5 eV": 0.54}, "shares_at_the_fermi_level_percent": {"Mn 3d": 30, "P 3p": 18, "O 2p": 7, "B 2p": 7, "the rest": 38}, "states_at_the_fermi_level_per_eV_per_atom_of_its_element": {"Mn 3d": 0.077, "B 2p": 0.017, "P 3p": 0.047, "O 2p": 0.018}}, "ground_state": {"method": "r²SCAN", "program": "our DFT code", "energy_above_hull_meV_per_atom": 394, "magnetic_order": "antiferromagnetic"}, "notes_on_the_results": {"notes": ["What a shell has below the lowest energy that is counted, as in the 2s bands of N, O and F, is left out, so its count can be short. That limit may run through a band here, so the marks and centres of B 2p and O 2p may depend on it.", "Within 1.5 eV of the Fermi level the density of states, per eV and atom and averaged over about 0.1 eV, is highest (1.13) at +1.40 eV. Within 1.5 eV of the Fermi level it is lowest (0.046) at −0.10 eV.", "The remaining notes are on the crystal's structure and ground state.", "The ground state's bands, in r²SCAN, touch or overlap only slightly, and that functional can close a real gap."]}, "run_times": {"this_property": ["Our DFT code, r²SCAN single point with density of states (16 atoms, 288 k-points, 1,694-point k-mesh for the density of states, spin-polarised): 57 s on 16 vCPUs (AMD EPYC)."]}}